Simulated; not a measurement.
{"formula": "Li2FeTeO6", "space_group": "P1", "property": "effective masses", "method": {"name": "r²SCAN+U without spin–orbit coupling or phonons, as the bare bands' conductivity masses, averaged over each edge's carriers at 300 K", "program": "The DFT code and BoltzTraP2 26.3.1"}, "notes": ["A carrier's mass is the harmonic mean over directions.", "The distance to the next band is the least at one k-point, among the states within 0.1 eV of the edge.", "The moments are held in their order, which a real crystal may have lost at 300 K. Another order, even of nearly the same energy, can halve or double a heavy mass.", "Values are capped at 50 mₑ. A heavier mass is only rough, and the interpolation's noise can make it far too light.", "These masses can depend strongly on the U, and with the same U two codes differed by a quarter in one of our tests. Real carriers in such a crystal may hop as small polarons, which are left out.", "The remaining notes are on the crystal's structure and ground state.", "In our tests on oxides, the gap in r²SCAN with a U missed measured ones by 0.5 eV on average, and was about as often too wide as too narrow.", "r²SCAN+U can choose the wrong magnetic order, or give one to a crystal that really has none."], "caution": "Some of these results are doubtful; see the notes after them.", "values": {"electron_mass_mₑ": 3.8, "electron_masses_by_direction_mₑ": {"along c": 1.6, "at 5° from a": 7.6, "at 5° from the normal to the ac plane": "over 50"}, "electron_density_of_states_mass_mₑ": 7.4, "effective_density_of_conduction_states_at_300_K_per_cm3": 5.1e+20, "distance_to_the_next_conduction_band_of_its_spin_eV": 1.66, "hole_mass_mₑ": 7.5, "hole_masses_by_direction_mₑ": {"at 21° from the normal to the ac plane": 3.4, "at 15° from [1−1−1]": 13, "at 4° from a": 32}, "hole_density_of_states_mass_mₑ": 11, "effective_density_of_valence_states_at_300_K_per_cm3": 8.7e+20, "distance_to_the_next_valence_band_of_its_spin_eV": 0.09}, "structure": {"cell": {"a": 4.966, "b": 5.015, "c": 5.236, "alpha": 61.95, "beta": 89.9, "gamma": 61.78}, "sites": [["Li", "1a", 0, 0, 0], ["Li", "1a", 0.4838, 0.0253, 0.4794], ["Fe", "1a", 0.2121, 0.5739, 0.6306], ["Te", "1a", 0.7079, 0.5818, 0.1243], ["O", "1a", 0.0843, 0.4797, 0.3508], ["O", "1a", 0.3275, 0.7319, 0.8443], ["O", "1a", 0.4377, 0.7335, 0.3527], ["O", "1a", 0.5942, 0.0636, 0.8574], ["O", "1a", 0.8142, 0.1076, 0.3359], ["O", "1a", 0.9474, 0.4681, 0.8526]], "relaxed_in": "r²SCAN+U (U = 2.5 eV on Fe)", "starting_structure": "a calculated one from the Alexandria database"}, "ground_state": {"method": "r²SCAN+U", "program": "dft", "energy_above_hull_meV_per_atom": 102, "magnetic_order": "antiferromagnetic", "kind_of_order_is_decided_in_this_method": false}, "notes_on_the_results": {"notes": ["Electrons: 1.58 mₑ along c, 7.56 at 5° from a and 71 at 5° from the normal to the ac plane, with a harmonic mean of 3.85. Their density-of-states mass, with all bands and valleys, is 7.41 mₑ. At the edge's own wavevector, the next band of its spin lies 1.97 eV higher. Among the states within 0.1 eV of the edge, that vertical distance falls to about 1.66 eV.", "The gap of these bands, 0.52 eV, is well under HSE06's, 1.47, but HSE06 can overstate the gaps of such compounds, so either may be the nearer.", "The real crystal may be a metal, without these band edges.", "The magnetic cell is twice as large as the crystal's primitive cell. That folds the bands, so the next band can be the same one, brought from another wavevector.", "The remaining notes are on the crystal's structure and ground state.", "The crystal's relaxation began in space group R3 with 10 atoms in the primitive cell, and didn't keep that symmetry.", "The magnetic order is undecided, since the states that were compared may fill their orbitals differently.", "Against the structure on which the magnetic orders were first compared, the lowest one's relaxation strains the crystal by up to 3.0% and shifts atoms by up to 0.06 Å."], "on_the_method": {"known_error": "We have no test on magnets or on bands as narrow as its electrons' and holes', whose masses depend strongly on the functional and the U, and whose real carriers often hop as small polarons."}}, "run_times": {"this_property": ["r²SCAN+U single point with band energies, 5 runs (20 atoms, 500 k-points, spin-polarised): from 43 s (bands at 2 k-points) to 4.1 min (bands at 320 k-points) on 16 vCPUs, summing to 11 min.", "BoltzTraP2, band interpolation and Boltzmann transport (20 atoms, 12 bands, 408 irreducible k-points): 7 s on 4 vCPUs (Intel Xeon).", "Together these used 2.9 vCPU-hours."]}}